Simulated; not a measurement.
{"formula": "K2(N3)Br", "space_group": "P4/mbm", "property": "relaxed structure and formation energy", "method": {"name": "r²SCAN", "program": "dft", "known_error": "On compounds other than oxides and halides in our tests, it missed measured formation enthalpies by 0.06 eV per atom and volumes by 1.6% on average. Its competing phases and elements may have used any of our builds. Put on one zero, their energies agreed within 0.13 meV per atom in nine of ten, but about one magnetic run in fifty ended in another state."}, "notes": ["A learned potential took the relaxation's first steps, and DFT finished it. No distortion of lower symmetry was looked for, except any that an order of spins or orbitals brings, so the crystal may be unstable against one.", "The hull is built from a list of measured and predicted phases of these elements, in the same method. Most of those were relaxed by a learned potential and then loosely by DFT, which in a few left the potential's cell as it was.", "A label such as N1 counts that element's sites, in the structure's order.", "The formation energy is relative to bcc K, N₂ molecules and solid Br₂.", "Our list of phases has no other structure of this formula, so none was compared.", "r²SCAN makes azides too stable beside N₂. In our tests without dispersion, 11 metal azides all came out below their measured formation enthalpies (Gray and Waddington, 1956, Proc. R. Soc. Lond. A 235, 106), by 0.5 to 1.1 eV for each N₃ group. So an azide can seem stable though the real one would release energy by giving off N₂.", "The gap in r²SCAN is typically 20 to 30% too narrow, by our tests."], "structure": {"cell": {"a": 5.887, "c": 7.416}, "sites": [["K", "4e", 0, 0, 0.2521], ["N", "2c", 0, 0.5, 0.5], ["N", "4h", 0.1411, 0.6411, 0.5], ["Br", "2d", 0, 0.5, 0]], "relaxed_in": "r²SCAN", "before_relaxation": {"source": "a calculated one, made by putting other elements into a structure from the Materials Project or the Crystallography Open Database and relaxing it with the learned potential PET-OMat", "space_group": "P4/mbm", "cell": {"a": 6.02, "c": 7.575}, "sites": [["K", "4e", 0, 0, 0.2558], ["N", "2c", 0, 0.5, 0.5], ["N", "4h", 0.1395, 0.6395, 0.5], ["Br", "2d", 0, 0.5, 0]]}}, "values": {"formation_energy_eV_per_atom": -0.778, "energy_above_hull_meV_per_atom": 13, "cohesive_energy_eV_per_atom": 3.68, "band_gap_eV": 4.42, "gap_is_direct": true, "least_direct_gap_eV": 4.42, "density_g_per_cm3": 2.59, "volume_Å3_per_atom": 21.42, "magnetic_order": "none", "dimensions_of_bonding": 3, "is_polar": false, "nearest_neighbours_Å": {"N–N": 1.17, "K–N": 2.92, "K–Br": 3.49}, "neighbours": {"K": "4 N at 2.92 Å and 4 Br at 3.49 Å [4 more N at 3.47 Å]", "N1": "2 N at 1.17 Å (180° apart)", "N2": "1 N at 1.17 Å and 4 K at 2.92 Å", "Br": "8 K at 3.49 Å"}, "shortest_distances_of_other_pairs_Å": {"K–K": 3.68}, "lowest_mixture_of_other_formulas": [{"formula": "KN3", "space_group": "I4/mcm", "share_of_atoms": 0.667, "formation_energy_eV_per_atom": -0.191, "structure_is_from": "the Materials Project"}, {"formula": "KBr", "space_group": "Fm-3m", "share_of_atoms": 0.333, "formation_energy_eV_per_atom": -1.988, "structure_is_from": "the Materials Project"}], "energy_above_that_mixture_meV_per_atom": 13}, "notes_on_the_results": {"notes": ["No moments survive from a start with parallel spins.", "The band gap is direct, at Z."]}, "run_times": {"relaxation_and_ground_state": ["r²SCAN single point, 2 runs (12 atoms): 7 s (36 k-points, spin-polarised) and 11 s (150 k-points) on 4 vCPUs (Intel Xeon).", "r²SCAN relaxation (12 atoms, 36 k-points, 4 steps): 9 s on 4 vCPUs (Intel Xeon 6975P-C).", "r²SCAN single point with band energies, 2 runs (12 atoms, 36 k-points): 9 s (bands at 14 k-points) and 33 s (bands at 43 k-points) on 4 vCPUs (Intel Xeon).", "Together these used 4.6 vCPU-minutes."]}}